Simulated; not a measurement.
{"formula": "Nb2C", "space_group": "P-31m", "property": "phonon spectrum", "method": {"name": "harmonic phonons by finite displacements in r²SCAN", "program": "The DFT code for the forces and phonopy 4.13 for the interpolation, with our own scripts for the force constants and sums", "known_error": "In our tests on crystals that r²SCAN makes metals without moments, the entropy at 298 K was typically 2% from the measured one and at worst 13% too low (13 crystals), the highest optical frequency at Γ, without any longitudinal shift, typically 4% and at worst 14% (14), and the zone's boundary wasn't tested."}, "notes": ["The force constants are from frozen waves at 6 distinct wavevectors, on a superlattice that is at least 10 Å across.", "The electrons are smeared by 0.15 eV, which weakens any anomaly that comes from the Fermi surface.", "The sums over the modes are given whether or not the crystal survives to each temperature, and leave out anharmonicity, thermal expansion and the electrons' part.", "The k-points can move a metal's low modes far: in our tests a denser mesh raised one by half in one metal, and made a large imaginary one real in another.", "An instability that the Fermi surface causes between the calculated wavevectors could be missed, as could a weak one to a uniform strain.", "The Debye temperature is that of a Debye spectrum with the same mean frequency, and can lie far from the usual one, which rests on the sound waves.", "The dispersion's lines are in the reciprocal axes of the conventional cell, and run from Γ up to the wave that doubles the primitive cell. A point with * is interpolated, which is least sure for the lowest branches, and can make a real mode imaginary."], "caution": "The crystal's structure or ground state is in some doubt; see the notes after the results.", "structure": {"cell": {"a": 5.431, "c": 4.949}, "sites": [["Nb", "6k", 0.3376, 0, 0.2491], ["C", "1a", 0, 0, 0], ["C", "2d", "1/3", "2/3", 0.5]], "relaxed_in": "r²SCAN", "starting_structure": "a calculated one from the Materials Cloud three-dimensional crystals database, as copied in the data set Massive Atomic Diversity"}, "values": {"has_imaginary_modes": false, "highest_frequency_cm-1": 666, "optical_frequencies_at_gamma_cm-1": [141, 141, 190, 190, 200, 204, 204, 208, 208, 210, 211, 218, 218, 262, 309, 547, 589, 595, 595, 608, 634, 634, 640, 640], "frequencies_at_zone_boundary_cm-1": {"A": [107, 107, 137, 137, 171, 180, 180, 195, 195, 195, 202, 202, 216, 216, 225, 257, 260, 262, 586, 590, 591, 591, 591, 636, 636, 666, 666], "M": [109, 115, 136, 150, 152, 169, 182, 185, 186, 186, 205, 207, 216, 229, 237, 239, 248, 284, 571, 581, 582, 587, 611, 627, 634, 643, 656], "L": [125, 137, 156, 162, 173, 173, 180, 183, 187, 188, 196, 201, 204, 212, 220, 262, 265, 273, 576, 583, 595, 604, 611, 637, 638, 639, 642]}, "dispersion_cm-1": {"(ζ, 0, 0)": {"ζ = 0": [0, 0, 0, 141, 141, 190, 190, 199, 204, 204, 208, 208, 210, 211, 218, 218, 262, 309, 547, 589, 595, 595, 608, 634, 634, 640, 640], "ζ = 1/4*": [64, 72, 123, 146, 150, 177, 182, 182, 189, 191, 195, 214, 215, 224, 228, 232, 263, 297, 561, 580, 589, 591, 611, 630, 632, 644, 649], "ζ = 1/2": [109, 115, 136, 150, 152, 169, 182, 185, 186, 186, 205, 207, 216, 229, 237, 239, 248, 284, 571, 581, 582, 587, 611, 627, 634, 643, 656]}, "(ζ, ζ, 0)": {"ζ = 0": [0, 0, 0, 141, 141, 190, 190, 199, 204, 204, 208, 208, 210, 211, 218, 218, 262, 309, 547, 589, 595, 595, 608, 634, 634, 640, 640], "ζ = 1/3*": [117, 117, 142, 143, 164, 164, 171, 171, 182, 208, 214, 220, 220, 222, 222, 254, 254, 260, 574, 574, 580, 602, 602, 631, 644, 644, 645], "ζ = 1/2": [109, 115, 136, 150, 152, 169, 182, 185, 186, 186, 205, 207, 216, 229, 237, 239, 248, 284, 571, 581, 582, 587, 611, 627, 634, 643, 656]}, "(0, 0, ζ)": {"ζ = 0": [0, 0, 0, 141, 141, 190, 190, 199, 204, 204, 208, 208, 210, 211, 218, 218, 262, 309, 547, 589, 595, 595, 608, 634, 634, 640, 640], "ζ = 1/4": [66, 66, 116, 144, 144, 183, 183, 196, 199, 199, 202, 202, 217, 217, 218, 219, 260, 299, 566, 591, 591, 595, 599, 636, 636, 654, 654], "ζ = 1/2": [107, 107, 137, 137, 171, 180, 180, 195, 195, 195, 202, 202, 216, 216, 225, 257, 260, 262, 586, 590, 591, 591, 591, 636, 636, 666, 666]}}, "density_of_states": {"bin_width_cm-1": 40, "percent_of_modes": [0, 1, 4, 11, 24, 18, 8, 2, 0, 0, 0, 0, 0, 0, 14, 12, 7]}, "mean_frequency_cm-1": 331, "mean_frequency_by_element_cm-1": {"Nb": 200, "C": 593}, "debye_temperature_of_the_mean_frequency_K": 635, "widest_gap_cm-1": 238, "branch_groups": [{"branches": 18, "range_cm-1": [0, 309], "kinetic_energy_percent": {"Nb": 98}}, {"branches": 5, "range_cm-1": [547, 613], "kinetic_energy_percent": {"C": 94}}, {"branches": 4, "range_cm-1": [627, 666], "kinetic_energy_percent": {"C": 97}}], "zero_point_energy_meV_per_atom": 61.6, "vibrational_free_energy_meV_per_atom": {"50 K": 61, "100 K": 60, "200 K": 50, "298 K": 32, "600 K": -59, "1000 K": -237}, "vibrational_entropy_J_per_K_mol_atoms": {"50 K": 0.9, "100 K": 5.0, "200 K": 13.9, "298 K": 21.0, "600 K": 36.3, "1000 K": 48.4}, "isochoric_heat_capacity_J_per_K_mol_atoms": {"50 K": 2.8, "100 K": 9.4, "200 K": 16.2, "298 K": 19.7, "600 K": 23.3, "1000 K": 24.3}, "isochoric_specific_heat_at_298_K_J_per_g_K": 0.298, "mean_on_site_force_constant_N_per_m": {"Nb": 252, "C": 255}, "rms_displacement_along_one_axis_at_298_K_Å": {"Nb": 0.054, "C": 0.062}, "rms_displacement_along_one_axis_at_0_K_Å": {"Nb": 0.032, "C": 0.051}, "rms_displacement_by_axis_at_298_K_Å": {"Nb": {"c": 0.054, "perpendicular to c": 0.054}, "C": {"c": 0.063, "perpendicular to c": 0.061}}}, "measured": ["Measured on NbC0.5 (alloy, rhombic): Debye temperature 662 K (calorimetric).", "Measured on Nb2C (phase not stated): Debye temperature 411 K.", "Measured on Nb2C (phase not stated): heat capacity 14.48 cal/(mol K) (298 K).", "Measured on Nb2C (β): standard entropy 64.2 J/(mol K) (298 K, S298 - S0, without zero-point entropy).", "Measured on NbC0.500 (alloy, β-Nb2C, P63/mmc): standard entropy 21.4 J/(K·mol of atoms) (298.15 K, excluding vacancy-carbon mixing entropy).", "Measured on Nb2C (Co2N type): standard entropy 15.3 cal/(mol K) (298 K)."], "ground_state": {"method": "r²SCAN", "program": "dft", "energy_above_hull_meV_per_atom": 21, "magnetic_order": "none"}, "notes_on_the_results": {"notes": ["The zone's boundary is listed only where a wave doubles the cell. The softest mode there has 96% of its kinetic energy on Nb, and moves the atoms mostly perpendicular to c.", "The remaining notes are on the crystal's structure and ground state.", "The crystal lies 21 meV per atom above another structure of this formula, one from the Materials Project in space group Pnma."]}, "run_times": {"this_property": ["r²SCAN single point, 42 runs: from 18 s (9 atoms, 864 k-points) to 2.3 min (36 atoms, 216 k-points) on 16 vCPUs (AMD EPYC), summing to 45 min.", "phonopy, phonon spectrum and thermal properties from given force constants (9 atoms): 2 s on 4 vCPUs (AMD EPYC).", "phonopy, phonon density of states from given force constants (9 atoms): 2 s on 4 vCPUs (AMD EPYC).", "phonopy, phonon dispersion from given force constants (9 atoms): 1 s on 4 vCPUs (AMD EPYC).", "Together these used 12 vCPU-hours."]}}